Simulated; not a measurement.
{"formula": "Ca2AgFeO3Se", "space_group": "P4/nmm", "property": "vacancy", "of": {"defect": "Ag vacancy", "charge": 0}, "method": {"name": "r²SCAN supercell, relaxed in a fixed cell", "program": "dft", "known_error": "In 25 pure metals the vacancy's energy was 0.3 eV from the measured one on average and up to 1.1 eV off, and five vacancies other than O's in compounds with a gap were 0.2 to 1.1 eV too low; no alloy or metallic compound was checked, and of magnetic compounds only two oxides, whose O vacancies were 0.3 and 0.9 eV too high."}, "notes": ["It is in an antiferromagnetic supercell of 128 atoms that repeats every 11.0 Å.", "In the compound the chemical potential of Ag is at most its element's, and wherever it is lower, the vacancy costs less by as much.", "This functional tends to spread holes that may really be localised, with a distortion and a deep level, and no starting structure was made to localise a single one.", "Only the neutral defect was calculated, though in a crystal with a gap a charged one may cost less.", "The remaining notes are on the crystal's structure and ground state.", "r²SCAN can choose the wrong magnetic order, or give one to a crystal that really has none."], "caution": "Some of these results are doubtful; see the notes after them.", "values": {"formation_energy_with_its_atom_put_in_its_element_eV": 0.11, "the_same_with_no_atom_moved_eV": 0.59, "element_as": "fcc Ag (space group Fm-3m)", "change_of_net_moment_muB": null}, "structure": {"origin_choice": 2, "cell": {"a": 3.877, "c": 16.014}, "sites": [["Ag", "2a", 0.75, 0.25, 0], ["Ca", "2c", 0.25, 0.25, 0.2136], ["Ca", "2c", 0.25, 0.25, 0.4191], ["Fe", "2c", 0.25, 0.25, 0.6747], ["O", "2c", 0.25, 0.25, 0.5577], ["O", "4f", 0.75, 0.25, 0.3053], ["Se", "2c", 0.25, 0.25, 0.8755]], "relaxed_in": "r²SCAN", "starting_structure": "a calculated one from the Open Quantum Materials Database"}, "ground_state": {"method": "r²SCAN", "program": "dft", "energy_above_hull_meV_per_atom": 26, "magnetic_order": "antiferromagnetic"}, "notes_on_the_results": {"notes": ["Another defect let the crystal relax to a form that is 8 meV per atom lower, so the crystal is unstable at 0 K, and these numbers are for the undistorted form.", "Relaxing moves the nearest atoms: 4 Ag by 0.57 Å inwards; 4 Se by 0.07 Å outwards. The distances that shorten by 0.4 Å or more, to under 3.6 Å, are 4 Ag–Ag from 3.88 to 3.07 Å.", "It has no net moment in this cell, where both spins share an odd number of electrons equally, though a lone vacancy would have at least one unpaired. The crystal's gap in r²SCAN is 1.55 eV, and the vacancy leaves 1.0 holes in the valence band or near it.", "A learned potential (PET-OMat) finds the crystal itself ready to distort, which may be its own error, so DFT started from the undistorted crystal. Other minima weren't looked for, and one may be lower.", "The remaining notes are on the crystal's structure and ground state.", "Without a U, the gap in r²SCAN of a compound with moments on an open d shell can be several times too narrow."]}, "run_times": {"this_property": ["The learned potential PET-OMat, relaxations of a supercell with a vacancy (127 atoms, 1 defect position): 3.2 min on 16 vCPUs (AMD EPYC).", "r²SCAN relaxation in a fixed cell, 2 runs (4 k-points, spin-polarised): 92 s (128 atoms, 4 steps) and 2.7 min (127 atoms, 7 steps) on 16 vCPUs (AMD EPYC).", "r²SCAN single point, 5 runs (spin-polarised): from 18 s (32 atoms, 32 k-points) to 1.9 min (128 atoms, 8 k-points) on 16 vCPUs (AMD EPYC), summing to 6.8 min.", "r²SCAN single point (32 atoms, 16 k-points, spin-polarised): 41 s on 4 vCPUs (Intel Xeon).", "Together these used 3.9 vCPU-hours.", "Its runs, timed or not, include those on the perfect crystal, but not any shared ones behind its element's energy."]}}